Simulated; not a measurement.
{"formula": "LiMnInCl6", "space_group": "P4_2nm", "property": "Bader charges", "method": {"name": "r²SCAN+U (U = 1.7 eV on Mn), with Bader's analysis of the density", "program": "our DFT code", "known_error": "In our tests on over 100 crystals, our DFT code's and VASP's mean charges of an element differed by 0.01 e in the median, and by about 0.3 e at most, in perchlorates, where our DFT code's match a calculation with all the electrons."}, "notes": ["A Bader charge is not an oxidation state: in a salt it's usually smaller, and in an alloy it also counts how the atoms share the space.", "Our own script averages the atoms' charges, and gives any maximum of the density on a bond between two like atoms of a non-metal or metalloid to those atoms.", "The remaining notes are on the crystal's structure and ground state.", "In our tests on five chlorides and bromides, the gap in r²SCAN with a U was up to 1.5 eV too narrow.", "r²SCAN+U can choose the wrong magnetic order, or give one to a crystal that really has none."], "values": {"mean_charges_e": {"Li": 0.92, "Mn": 1.48, "In": 1.77, "Cl": -0.69}, "mean_basin_volumes_Å3": {"Li": 3.7, "Mn": 11.5, "In": 13.7, "Cl": 29.6}}, "structure": {"cell": {"a": 6.051, "c": 11.29}, "sites": [["Li", "2a", 0, 0, 0], ["Mn", "2a", 0, 0, 0.3312], ["In", "2a", 0, 0, 0.6675], ["Cl", "4c", 0.1951, 0.1951, 0.5001], ["Cl", "4c", 0.1995, 0.1995, 0.1664], ["Cl", "4c", 0.1974, 0.1974, 0.8328]], "relaxed_in": "r²SCAN+U (U = 1.7 eV on Mn)", "starting_structure": "a calculated one from the Alexandria database"}, "ground_state": {"method": "r²SCAN+U", "program": "our DFT code", "energy_above_hull_meV_per_atom": 22, "magnetic_order": "antiferromagnetic"}, "run_times": {"this_property": ["Our DFT code, r²SCAN+U single point with Bader charges (36 atoms, 64 k-points, spin-polarised): 2.1 min on 16 vCPUs (Intel Xeon)."]}}